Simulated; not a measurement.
{"formula": "La2NiPd3As4", "space_group": "P-4m2", "property": "optical response and colour of a metal", "method": {"name": "r²SCAN", "program": "dft", "known_error": "In our tests on 21 metals, its reflectance near 633 nm missed the measured one by 4 percentage points in the median, but by 19 to 28 in copper, TiN and AuAl₂, and in an earlier test by 38 in VN."}, "notes": ["The spectrum is that of independent particles, without local fields or spin–orbit coupling. The free electrons' damping isn't calculated, but taken as 0.1 eV. The transitions between bands are smeared by 0.1 eV, and their lifetimes, which would smooth peaks and dips, are left out.", "A reflectance is a flat surface's at normal incidence, and the colour is that of its mirror reflection in daylight. They and ε are means over polarisations. The film is free-standing and has that mean ε, and the sunlight is AM1.5G. The sphere is far smaller than the wavelength, and a value for a range is a mean over photon energy.", "r²SCAN misplaces the f levels of La, so the transitions from or to them are unreliable.", "The lowest plasmon is taken as the first energy at which ε₁ rises through zero with an ε₂ under 2, or under 5 if that zero is sharp. The strongest peak of energy loss can lie far higher. Over 8 eV ε₁ often grazes zero, so the plasmon can be many eV wide, and another zero could have counted. Its energy hasn't been tested against measurement."], "structure": {"cell": {"a": 4.418, "c": 9.817}, "sites": [["La", "2g", 0, 0.5, 0.2456], ["Ni", "1a", 0, 0, 0], ["Pd", "1b", 0.5, 0.5, 0], ["Pd", "2g", 0, 0.5, 0.622], ["As", "1c", 0.5, 0.5, 0.5], ["As", "1d", 0, 0, 0.5], ["As", "2g", 0, 0.5, 0.8766]], "relaxed_in": "r²SCAN", "starting_structure": "a calculated one from the Alexandria database"}, "values": {"unscreened_plasma_energy_of_free_electrons_eV": 3.79, "least_unscreened_plasma_energy_over_polarisations_eV": 2.63, "polarisation_of_plasmon_and_onset": "across c", "lowest_plasmon_eV": 14.56, "interband_onset_eV": null, "reflectance_percent": {"450 nm": 45, "550 nm": 45, "633 nm": 43, "650 nm": 43}, "permittivity_at_633_nm": {"ε1": 3.2, "ε2": 13}, "interband_ε2": {"0.5 eV": 78, "0.75 eV": 49, "1 eV": 25, "1.25 eV": 19, "1.5 eV": 13, "2 eV": 13, "3 eV": 10, "5 eV": 7.6}, "colour_CIELAB": {"L*": 73, "a*": -1, "b*": 0, "C*": 1}, "sunlight_absorbed_by_an_opaque_piece_percent": 46, "daylight_through_a_10_nm_film_percent": 32, "width_of_hyperbolic_range_eV": 0.0, "absorption_of_a_small_sphere_in_water_um2_per_um3": {"400 to 700 nm": 18, "700 to 1350 nm": 8.3}, "mean_interband_ε2_from_800_to_2500_nm": 33}, "ground_state": {"method": "r²SCAN", "program": "dft", "energy_above_hull_meV_per_atom": 56, "magnetic_order": "none"}, "notes_on_the_results": {"notes": ["The free electrons' plasma energy is 3.79 eV (4.3 across c and 2.6 along c). The plasmon is given for light polarised across c, where the crystal conducts best. That polarisation's ε₁ first rises through zero at 1.84 eV, but with an ε₂ of 13 that is too damped to count as a plasmon. The lowest zero that is sharp, or has little loss, is the plasmon at 14.56 eV.", "For light polarised across c, the ε₂ of the transitions between bands is already over 1 at 0.3 eV, the lowest energy that is looked at, so no onset is given. A clear window, in which it stays under 1 just above the plasmon, is looked for only where the plasmon lies under 5 eV.", "At 633 nm, depending on the polarisation, it reflects 46% across c and 38% along c, a contrast of 7 points by the unrounded values.", "The absorption of a small sphere of it in water has no strong, clear peak between 0.5 and 5 eV, but rises to 52 μm² per μm³ by 5 eV. The sphere's plasmon needs ε₁ near −3.5 and a small ε₂.", "From 2.59 eV to 3.18 eV, ε₁ is negative for one polarisation and positive for another, and that is the widest of several such stretches. But to count as hyperbolic it has to be larger in size than ε₂ in both, and no such range is 0.05 eV wide. Within that stretch it comes nearest at 2.96 eV, where ε is −0.91 + 11i across c and 3.0 + 11i along c."]}, "run_times": {"this_property": ["r²SCAN single point with independent-particle optics (10 atoms, 294 k-points, 147-point k-mesh for the optics, 178 bands, k·p interpolation between the k-points): 2.0 min on 4 vCPUs (AMD EPYC)."]}}